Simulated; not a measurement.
{"material": "amorphous SiO₂/largely crystalline HfO₂ with an oxide layer of 75% B and 25% Sn", "family": "dipole layers between amorphous silica and largely crystalline hafnia", "design": {"dopant": "Sn", "codopant": "B", "share": 75}, "added_cations_1e14_per_cm2": {"B": 5.44, "Sn": 1.81}, "method": "Learned potentials made this structure. NEP89 quenched the two films, and PET-MAD relaxed them, and then, with every mass set to 25 u, melted the middle of the stack at 5000 K, held it at 3200 K for 4.5 ps, cooled it to 1400 K in 9 ps and then to 100 K, and relaxed it. r²SCAN at 500 eV (PAW, Γ point, dipole correction) then relaxed it for up to 12 steps, towards 0.12 eV/Å. Atoms tagged 0 stayed where the potentials put them, and those tagged 2 moved as one body. The undoped stacks' and crystalline oxides' values were calculated beforehand in the DFT code, with the same PAW files. A threshold shift is the vacuum step of a blank, which is the same stack with a layer of HfO₂, less this stack's.", "check_against_measurements": "This method missed its check: for six elements, differences between mean shifts were 0.32 V off, where 0.25 was allowed and predicting no change gives 0.44. That supports a large change's direction, and not its size. The other quantities are unchecked. No measured shift was compared for B. No measured shift was compared for Sn.", "limits": "There is no silicon channel, gate metal or fixed charge, and the layer was put at the interface by hand. The potentials have no explicit long-range electrostatics. PET-MAD's energies favour large dipoles more than r²SCAN's do, so it probably exaggerates differences between layers. The slab's free faces can set its gap. The melt's height is fixed by an assumed volume for each oxide, which the added thickness mostly repeats.", "note": "This is one small glass. Its step scatters from glass to glass by 0.6 to 1.2 V, depending on the layer, so only the mean of many is a prediction. A state's shares are as the DFT code divides it among the atoms, and another division would give other shares.", "zero_of_the_shifts": "The blank only adds HfO₂ to HfO₂, which should shift nothing, yet its vacuum step lies 0.26 ± 0.05 V from that of the stack with no layer, for an unknown cause. So the zero of these shifts is unsure by about that much, and those from the blank were mostly more negative than the measured ones. This layer's mean shift is negative from the blank and positive from the stack with no layer, so the calculation doesn't show which way it moves a threshold.", "threshold_shift_of_all_cells_V": {"mean": -0.013, "standard_error": 0.08, "cells": 111, "mean_from_the_stack_with_no_layer": 0.24}, "left_out_of_the_mean_because": "the gap was under 0.2 eV", "r2SCAN": {"vacuum_step_hafnia_less_silica_eV": -2.995, "slab_gap_eV": 0.05, "highest_filled_state_shares": {"Si": 0.05, "O": 0.94, "Hf": 0.0, "B": 0.0, "Sn": 0.0}, "lowest_empty_state_shares": {"Si": 0.01, "O": 0.58, "Hf": 0.04, "B": 0.03, "Sn": 0.35}, "threshold_shift_V": 1.143, "largest_force_left_eV_per_angstrom": 0.418, "dopants": {"B": {"effective_coordination_number": 2.91, "oxygen_bond_angstrom": 1.369, "share_of_its_oxygens_on_Si": 0.14, "share_of_its_oxygens_on_Hf": 0.5}, "Sn": {"effective_coordination_number": 4.93, "oxygen_bond_angstrom": 2.062, "share_of_its_oxygens_on_Si": 0.0, "share_of_its_oxygens_on_Hf": 0.73}}, "Si_O_Si_bridges": 45, "oxygens_on_one_Si": 6, "O_O_bonds": 0}, "structure_from_the_learned_potentials": {"cell_angstrom": [10.5, 10.5, 29.0], "elements": "Si Si Si O O O O O Si O O O O O O O O O Si O Si O O O Si O O O O O Si O Si O O Si Si O Si Si Si O O O Si O O O Si O O Si O Si Si O O O O O O O O Si O O O Si Si O Si Si Hf O O Hf Hf O Hf O O O O O O Hf O Hf O Hf Hf O O Hf Hf O O O O Hf O O Hf O O O O Hf Hf Hf O Hf O O O O O Hf O O O O O Hf O Hf Hf O Hf O O O Hf O Hf O O O O O Hf O O O B B B O O O Sn O O O O B O O O Sn B O B O O", "tags": "101000110010010110110100101010110101100011110110011011010001100101011000122122212221121222221212122211121121112211112121112121221111222221211121111111111111111111111", "positions_angstrom": [[4.755, 8.107, 11.426], [5.356, 6.507, 5.954], [5.504, 1.681, 9.295], [4.18, 5.397, 5.793], [1.628, 4.806, 5.722], [1.114, 8.47, 7.888], [4.682, 2.61, 10.329], [4.71, 4.011, 12.54], [8.049, 5.33, 6.166], [6.78, 2.412, 8.619], [0.389, 2.148, 12.82], [6.089, 2.103, 6.102], [2.906, 4.525, 8.017], [2.889, 2.123, 12.274], [0.042, 10.028, 6.089], [7.683, 0.199, 12.334], [4.918, 6.712, 12.24], [6.75, 5.894, 5.361], [2.809, 5.62, 9.22], [5.514, 9.285, 12.198], [1.043, 8.726, 6.296], [5.392, 7.974, 9.93], [2.514, 9.02, 5.737], [9.442, 9.755, 8.422], [0.166, 1.917, 9.572], [4.476, 9.098, 7.64], [3.177, 8.46, 11.297], [7.927, 3.803, 6.674], [1.688, 10.247, 12.578], [8.487, 1.21, 6.871], [0.251, 4.793, 10.472], [1.26, 1.084, 10.466], [0.017, 8.71, 9.046], [0.193, 5.114, 12.054], [3.513, 2.834, 6.08], [1.526, 1.289, 12.036], [8.358, 10.256, 13.737], [0.571, 7.324, 5.636], [4.574, 1.642, 6.453], [4.758, 7.742, 8.474], [4.407, 2.542, 11.928], [9.169, 1.772, 10.044], [6.011, 0.413, 10.185], [5.387, 1.416, 12.551], [0.358, 5.767, 6.074], [0.791, 3.407, 9.89], [0.755, 9.026, 10.424], [5.62, 6.753, 7.537], [9.351, 6.058, 8.6], [1.373, 5.864, 9.929], [9.266, 5.004, 9.812], [4.083, 9.208, 6.059], [3.769, 5.21, 10.454], [1.107, 6.036, 13.032], [9.804, 0.37, 7.293], [9.576, 7.448, 9.351], [4.896, 7.964, 5.335], [0.142, 5.61, 7.695], [4.504, 1.344, 8.058], [9.408, 0.921, 14.184], [2.64, 5.55, 12.895], [0.369, 1.413, 7.998], [4.37, 0.25, 5.636], [4.007, 5.38, 12.05], [9.456, 5.36, 5.339], [1.071, 7.666, 12.658], [3.315, 7.041, 8.64], [1.672, 8.86, 11.722], [6.177, 0.211, 11.794], [8.207, 6.273, 7.486], [3.06, 4.377, 6.394], [7.349, 2.369, 7.083], [6.445, 5.569, 16.562], [9.92, 5.139, 23.609], [6.424, 7.946, 23.664], [9.566, 7.59, 18.437], [1.174, 9.097, 23.233], [9.922, 10.389, 23.61], [8.171, 3.846, 23.238], [6.475, 0.753, 19.991], [1.172, 7.627, 21.843], [1.17, 5.103, 21.651], [2.921, 5.139, 23.604], [4.75, 1.807, 18.381], [3.162, 9.16, 19.156], [2.922, 1.263, 22.134], [0.998, 8.273, 18.164], [8.174, 9.096, 23.238], [6.419, 2.696, 23.665], [6.421, 1.26, 22.14], [1.172, 3.847, 23.233], [8.17, 2.375, 21.851], [9.975, 1.07, 19.926], [2.923, 6.513, 22.135], [8.319, 10.319, 19.586], [4.68, 10.352, 21.652], [6.473, 5.93, 20.113], [2.923, 7.949, 23.66], [4.677, 5.103, 21.653], [4.672, 3.847, 23.235], [3.702, 2.664, 15.531], [2.853, 6.44, 19.959], [1.202, 10.076, 19.406], [8.173, 7.626, 21.849], [0.899, 3.451, 17.086], [7.767, 8.6, 18.668], [8.171, 5.1, 21.654], [6.616, 2.128, 17.828], [2.895, 7.501, 18.003], [9.953, 2.337, 18.091], [4.675, 7.627, 21.846], [9.92, 1.261, 22.137], [2.764, 0.96, 20.073], [4.551, 6.295, 17.908], [5.407, 9.854, 17.5], [2.631, 4.715, 15.94], [8.171, 10.351, 21.655], [7.257, 9.116, 16.663], [6.421, 5.137, 23.612], [9.192, 8.234, 16.468], [8.311, 5.943, 17.886], [7.309, 10.048, 14.936], [1.17, 10.352, 21.651], [10.366, 8.04, 14.838], [9.925, 7.948, 23.661], [4.67, 5.055, 19.428], [4.676, 9.097, 23.235], [1.17, 2.376, 21.844], [4.511, 0.21, 19.453], [3.996, 0.397, 15.854], [9.932, 9.066, 19.849], [8.097, 2.878, 19.063], [6.423, 6.51, 22.138], [4.673, 2.377, 21.845], [9.921, 6.512, 22.136], [6.422, 10.387, 23.614], [2.923, 10.389, 23.603], [9.182, 8.885, 13.541], [2.92, 2.699, 23.659], [6.48, 7.455, 16.09], [8.187, 4.841, 19.511], [8.086, 0.581, 17.738], [9.922, 2.698, 23.662], [9.917, 6.256, 19.985], [4.349, 9.751, 16.585], [1.626, 4.556, 16.848], [3.803, 4.048, 15.662], [6.161, 4.191, 18.197], [0.806, 0.7, 17.763], [1.198, 9.272, 15.328], [1.534, 0.732, 15.662], [9.371, 3.292, 14.254], [8.723, 2.803, 16.525], [0.488, 6.148, 14.505], [5.934, 1.89, 15.959], [4.626, 1.687, 15.796], [10.232, 3.828, 19.447], [7.776, 4.644, 15.408], [4.951, 4.721, 15.57], [1.364, 4.918, 19.604], [9.866, 2.138, 13.741], [3.052, 3.892, 19.468], [8.61, 3.585, 15.389], [3.607, 8.648, 16.524], [1.457, 5.709, 17.687]]}, "structure_after_r2SCAN": {"cell_angstrom": [10.5, 10.5, 29.0], "elements": "Si Si Si O O O O O Si O O O O O O O O O Si O Si O O O Si O O O O O Si O Si O O Si Si O Si Si Si O O O Si O O O Si O O Si O Si Si O O O O O O O O Si O O O Si Si O Si Si Hf O O Hf Hf O Hf O O O O O O Hf O Hf O Hf Hf O O Hf Hf O O O O Hf O O Hf O O O O Hf Hf Hf O Hf O O O O O Hf O O O O O Hf O Hf Hf O Hf O O O Hf O Hf O O O O O Hf O O O B B B O O O Sn O O O O B O O O Sn B O B O O", "tags": "101000110010010110110100101010110101100011110110011011010001100101011000122122212221121222221212122211121121112211112121112121221111222221211121111111111111111111111", "positions_angstrom": [[4.795, 7.996, 11.372], [5.356, 6.507, 5.954], [5.528, 1.633, 9.263], [4.18, 5.397, 5.793], [1.628, 4.806, 5.722], [1.114, 8.47, 7.888], [4.731, 2.529, 10.337], [4.876, 3.942, 12.507], [8.049, 5.33, 6.166], [6.78, 2.412, 8.619], [0.72, 1.784, 13.044], [6.089, 2.103, 6.102], [2.906, 4.525, 8.017], [3.148, 1.935, 12.396], [0.042, 10.028, 6.089], [7.724, -0.26, 12.125], [5.06, 6.631, 12.217], [6.75, 5.894, 5.361], [2.851, 5.607, 9.217], [5.332, 9.289, 12.157], [1.043, 8.726, 6.296], [5.476, 7.932, 9.904], [2.514, 9.02, 5.737], [9.442, 9.755, 8.422], [0.286, 1.839, 9.617], [4.476, 9.098, 7.64], [3.198, 8.137, 11.142], [7.927, 3.803, 6.674], [1.994, 10.043, 12.491], [8.487, 1.21, 6.871], [0.3, 4.735, 10.439], [1.51, 1.086, 10.461], [0.017, 8.71, 9.046], [0.294, 4.961, 12.062], [3.513, 2.834, 6.08], [1.806, 1.101, 12.027], [8.411, 9.845, 13.515], [0.571, 7.324, 5.636], [4.574, 1.642, 6.453], [4.758, 7.742, 8.474], [4.613, 2.452, 11.934], [9.391, 1.614, 10.292], [6.031, 0.321, 10.095], [5.696, 1.384, 12.501], [0.358, 5.767, 6.074], [0.854, 3.366, 9.856], [0.756, 9.007, 10.442], [5.62, 6.753, 7.537], [9.351, 6.058, 8.6], [1.428, 5.834, 9.968], [9.313, 4.998, 9.822], [4.083, 9.208, 6.059], [3.87, 5.163, 10.404], [1.268, 5.867, 12.976], [9.804, 0.37, 7.293], [9.585, 7.443, 9.359], [4.896, 7.964, 5.335], [0.142, 5.61, 7.695], [4.504, 1.344, 8.058], [9.374, 0.568, 13.964], [2.798, 5.42, 12.851], [0.369, 1.413, 7.998], [4.37, 0.25, 5.636], [4.163, 5.294, 11.982], [9.456, 5.36, 5.339], [1.192, 7.522, 12.643], [3.315, 7.041, 8.64], [1.776, 8.69, 11.625], [6.221, 0.071, 11.682], [8.207, 6.273, 7.486], [3.06, 4.377, 6.394], [7.349, 2.369, 7.083], [6.416, 4.888, 16.359], [9.988, 4.25, 23.373], [6.492, 7.056, 23.428], [9.612, 6.788, 18.102], [1.242, 8.208, 22.997], [9.99, 9.5, 23.374], [8.239, 2.957, 23.002], [6.537, -0.116, 19.742], [1.24, 6.738, 21.607], [1.238, 4.213, 21.415], [2.989, 4.25, 23.369], [4.802, 0.99, 18.172], [3.225, 8.306, 18.896], [2.99, 0.374, 21.899], [1.066, 7.46, 17.806], [8.242, 8.207, 23.002], [6.487, 1.807, 23.429], [6.489, 0.371, 21.904], [1.239, 2.958, 22.997], [8.238, 1.486, 21.615], [10.018, 0.196, 19.695], [2.991, 5.624, 21.899], [8.362, 9.433, 19.371], [4.748, 9.463, 21.416], [6.53, 5.124, 19.865], [2.991, 7.06, 23.424], [4.745, 4.214, 21.417], [4.74, 2.957, 22.999], [3.651, 1.858, 15.454], [2.873, 5.61, 19.68], [1.293, 9.23, 19.214], [8.241, 6.737, 21.613], [1.022, 2.439, 16.623], [7.819, 7.808, 18.353], [8.239, 4.21, 21.419], [6.672, 1.384, 17.647], [2.933, 6.674, 17.743], [9.871, 1.452, 17.941], [4.742, 6.738, 21.611], [9.988, 0.371, 21.902], [2.84, 0.082, 19.838], [4.616, 5.5, 17.671], [5.435, 9.02, 17.244], [2.563, 3.931, 15.532], [8.239, 9.461, 21.419], [7.349, 8.404, 16.34], [6.489, 4.248, 23.376], [9.315, 7.694, 16.212], [8.31, 5.196, 17.63], [7.389, 9.494, 14.724], [1.238, 9.463, 21.415], [10.614, 7.918, 14.66], [9.993, 7.059, 23.425], [4.722, 4.222, 19.19], [4.744, 8.208, 23.0], [1.238, 1.486, 21.608], [4.593, -0.639, 19.223], [3.933, -0.334, 15.796], [10.013, 8.204, 19.55], [8.099, 2.088, 18.964], [6.491, 5.621, 21.903], [4.74, 1.488, 21.609], [9.989, 5.622, 21.9], [6.49, 9.498, 23.378], [2.991, 9.5, 23.367], [9.33, 8.524, 13.368], [2.988, 1.81, 23.423], [6.546, 6.753, 15.806], [8.231, 4.076, 19.274], [8.226, -0.127, 17.566], [9.99, 1.809, 23.426], [9.998, 5.411, 19.693], [4.348, 8.924, 16.388], [1.621, 3.696, 16.486], [3.77, 3.308, 15.422], [6.2, 3.398, 17.966], [1.019, 0.06, 17.646], [1.195, 9.476, 15.098], [1.878, 0.608, 15.878], [9.572, 2.876, 14.303], [8.674, 2.16, 16.424], [0.736, 6.015, 14.498], [5.945, 1.118, 15.77], [4.664, 0.892, 15.69], [10.315, 2.989, 19.093], [7.687, 3.934, 15.232], [4.931, 3.899, 15.403], [1.405, 4.107, 19.361], [10.018, 1.739, 13.702], [3.087, 3.083, 19.151], [8.626, 2.982, 15.298], [3.588, 7.848, 16.24], [1.418, 4.742, 17.385]]}, "run_times": ["melt and quench of 2 cells with the learned potential PET-MAD, 64 runs (165 atoms): 3,891 to 7,274 s each on 4 vCPUs (AMD EPYC).", "r²SCAN relaxation, 127 runs (165 atoms): 132 to 909 s each on 16 vCPUs (AMD EPYC, Intel Xeon).", "HSE06 single point, 4 runs (165 atoms): 714 to 772 s each on 16 vCPUs (Intel Xeon)."]}